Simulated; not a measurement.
{"formula": "SrFe2As2", "space_group": "I4/mmm", "property": "the optical frequencies, with the atoms that move in each", "method": {"name": "lattice dynamics at Γ, starting from the crystal as relaxed in vdW-DF-cx", "program": "VASP 6.6.1", "run_in": "vdW-DF-cx", "as_run": ["VASP calculated the vibrations at Γ from displacements in vdW-DF-cx, for the relaxed crystal, in its magnetic order and averaged over that order's domains."], "in_general": "The harmonic frequencies at the zone centre of the primitive cell are calculated in the ground state's own method and magnetic order, for a metal or an insulator. They leave out the longitudinal shift, anharmonicity and the rest of the zone, so they can't show that a crystal is stable. Against 15 or more crystals' measurements, r²SCAN's and HSE06's highest frequency was typically 2 or 3% off, more if soft. Our DFT code gives the force constants, or VASP the forces on displaced atoms, from which our own scripts take them. The scripts impose the crystal's symmetry and the acoustic sum rule, and find the modes."}, "values": {"lowest_optical_vibration_at_Γ_in_cm⁻¹": 118, "highest_vibration_at_Γ_without_the_longitudinal_shift_in_cm⁻¹": 302}, "structure": {"cell": {"a": 3.882, "c": 11.897}, "sites": [["Sr", "2a", 0, 0, 0], ["Fe", "4d", 0, 0.5, 0.25], ["As", "4e", 0, 0, 0.3582]], "relaxed_in": "vdW-DF-cx", "starting_structure": "a measured one from the Crystallography Open Database"}, "notes_on_the_results": {"notes": ["VASP calculated the vibrations at Γ from displacements in vdW-DF-cx, for the relaxed crystal, in its magnetic order and averaged over that order's domains.", "Optical vibrations at Γ in cm⁻¹, each with the element that has the largest share of its kinetic energy: 118 (×2, 75% Sr), 120 (75% Sr), 132 (×2, 72% As), 183 (100% As), 234 (100% Fe), 279 (59% Fe), 282 (×2, 54% Fe), 302 (×2, 72% Fe).", "Each element's frequency in cm⁻¹, if one of its atoms moved in every primitive cell, all in step, with the other atoms held, as a root mean square over sites and directions: Sr 103, Fe 236 and As 191. That leaves out the forces between an atom and its own copies, the nearest 3.9 Å away, so an atom that moved alone could be far faster. The root mean square of all the frequencies at Γ, with the three acoustic ones as zero, is 197 cm⁻¹."]}, "run_times": {"this_calculation": ["VASP, vdW-DF-cx forces in one displaced cell for Γ phonons, 7 runs (10 atoms, 504 k-points, spin-polarised): 12 to 63 min each on 16 vCPUs (AMD EPYC), summing to 3.4 h."]}}